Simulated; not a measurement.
{"series": "the passivants of one O vacancy (at O109, a vacancy of O) in a stack of HfO₂ on Si(001), by the passivant", "what_changes": "the passivant", "about": "These values are gathered from the members' own records, and the series may have further members that aren't given here. A pair of members is compared in the methods that have both. The methods disagree on it if two put it in opposite orders, each by more than any stated margin, and it's otherwise too close to tell if one is within that margin. Signs are counted likewise. A percentage is null where the mean size is within the margin. Agreement between methods doesn't show that they're right.", "quantities": [{"quantity": "the binding energy against the free atoms or radicals, in eV, with the Fermi level at mid-gap in Si", "methods_and_checks": ["Plane-wave PAW DFT, with waves that fade out about a cutoff of 510 eV and end at 561, the one k-point (¼, ¼, ¼) and 0.01 eV of Gaussian smearing. The meta-GGA r²SCAN and the screened hybrid HSE06 each relaxed all the atoms, at a fixed lattice. The learned potential PET-MAD proposed the forms. Each defect is in its lowest held charge, and a group such as OH is whole unless a note says otherwise. A layer's band edges are calculated apart, in the same functional on a k-mesh, and lined up by the potential at its inner atoms. They are the bulk material's, and lack a thin layer's confinement, though a monolayer's are those of the lone sheet. A crystal's have r²SCAN's shift from spin–orbit coupling, which nothing else has, and a glass's lie in the tails of its bands. Against 10 measured activation energies of H₂'s reaction with dangling bonds and of the H's loss, with zero-point terms, HSE06 was 0.35 eV off on average (16% of their size). That missed our marks, but beat predicting no change between like cases. The others' mean misses were: HISS 0.36 eV (17%), r²SCAN 0.39 eV (18%). At the Si and Ge of a channel, its barriers counted from H₂ in the gas were on average 0.33 eV too low (21%), and its energies to free an H atom 0.48 eV too high (18%). Some of the measured barriers count from H₂ dissolved in the oxide, which could move that first error by 0.1 eV (6%) either way. Those are all in Si, SiGe, SiC or SiO₂, and no other material's, passivant's or step's energy was checked. r²SCAN's anharmonic X–H stretches were on average 2.6% from 12 measured ones, some of them on free surfaces. That failed our check, as it did no better between like cases than predicting no change. Against 10 measured levels of dangling bonds at Si and SiC under SiO₂, HSE06 was 0.58 eV off on average (28% of the gap). That failed our check, as it did no better between like cases than predicting no change. On Si its +1/0 levels were on average 0.31 eV too low (28%), and its 0/−1 levels 0.13 eV too high (12%). On SiC those of a C adatom over a second-layer C, which may not be the measured centre, were 2.01 eV too high (62%). Against 46 measured levels of main-group defects in bulk crystals, placed in the middle of such stacks' channels, HSE06 gave a value for 43, and was 0.13 eV off on average (7% of the gap). That missed our marks, but beat predicting no change between like cases. Against 24 measured levels of transition metals placed likewise, HSE06 was 0.18 eV off on average (13% of the gap). That passed our check. Against 9 measured levels in insulators, which are less surely assigned, HSE06 gave a value for 7, and was 0.54 eV off on average (8% of the insulator's calculated gap), mostly too low. That missed our marks, but beat predicting no change between like cases. Against 36 measured valence offsets at insulators, HSE06 was 0.73 eV off on average (36% of their size), mostly too low. That missed our marks, but beat predicting no change between like cases. HSE06's isotropic hyperfine couplings were a median of 22% from 9 measured ones. That missed our marks, but beat predicting no change between like cases. For HfO₂ on Si(001), the HSE06 barrier for holes from Si into amorphous HfO₂, as a mean over its interfaces, is 0.20 eV (8%) under the median of 6 laboratories' measurements, which span 0.6 eV. For HfO₂ on Si(001), the HSE06 barrier for electrons from the valence edge of Si into amorphous HfO₂, as a mean over its interfaces, is 0.07 eV (2%) under one laboratory's measurement. "], "members": [{"member": "2 H", "note": "At mid-gap HSE06 has the charge 0 when bare, and +2 with the passivant.", "HSE06": 5.13, "HISS": 5.38, "r²SCAN": 5.04}, {"member": "F", "note": "At mid-gap HSE06 has the charge 0 when bare, and +1 with the passivant. With the passivant: In HSE06 these atoms have left their sites in the clean stack, by up to 1.9 Å: in charge 0 and −1, F238. The energies and levels of such a charge include that rearrangement.", "HSE06": 5.47, "HISS": 5.73, "r²SCAN": 5.6}, {"member": "H", "note": "At mid-gap HSE06 has the charge 0 when bare, and +1 with the passivant. With the passivant: In HSE06 these atoms have left their sites in the clean stack, by up to 1.6 Å: in charge −1, H238. The energies and levels of such a charge include that rearrangement.", "HSE06": 2.51, "HISS": 2.65, "r²SCAN": 2.53}], "agreement": {"margin": 0.05, "all methods": {"on_each_member's_sign": {"agree": 3, "disagree": 0}, "on_each_pair's_order": {"agree": 3, "disagree": 0}}, "HISS against HSE06": {"on_each_member's_sign": {"agree": 3, "disagree": 0}, "on_each_pair's_order": {"agree": 3, "disagree": 0}, "mean_difference": 0.217, "mean_absolute_difference_as_percent_of_the_mean_size": 5.0, "mean_absolute_difference_in_changes_between_members_as_percent_of_their_mean_size": 4.1}, "r²SCAN against HSE06": {"on_each_member's_sign": {"agree": 3, "disagree": 0}, "on_each_pair's_order": {"agree": 3, "disagree": 0}, "mean_difference": 0.02, "mean_absolute_difference_as_percent_of_the_mean_size": 1.8, "mean_absolute_difference_in_changes_between_members_as_percent_of_their_mean_size": 7.4}}}, {"quantity": "the energy that passivation takes up, in eV, with atoms exchanged with their elements and the Fermi level at mid-gap in Si", "methods_and_checks": ["Plane-wave PAW DFT, with waves that fade out about a cutoff of 510 eV and end at 561, the one k-point (¼, ¼, ¼) and 0.01 eV of Gaussian smearing. The meta-GGA r²SCAN and the screened hybrid HSE06 each relaxed all the atoms, at a fixed lattice. The learned potential PET-MAD proposed the forms. Each defect is in its lowest held charge, and a group such as OH is whole unless a note says otherwise. A layer's band edges are calculated apart, in the same functional on a k-mesh, and lined up by the potential at its inner atoms. They are the bulk material's, and lack a thin layer's confinement, though a monolayer's are those of the lone sheet. A crystal's have r²SCAN's shift from spin–orbit coupling, which nothing else has, and a glass's lie in the tails of its bands. Against 10 measured activation energies of H₂'s reaction with dangling bonds and of the H's loss, with zero-point terms, HSE06 was 0.35 eV off on average (16% of their size). That missed our marks, but beat predicting no change between like cases. The others' mean misses were: HISS 0.36 eV (17%), r²SCAN 0.39 eV (18%). At the Si and Ge of a channel, its barriers counted from H₂ in the gas were on average 0.33 eV too low (21%), and its energies to free an H atom 0.48 eV too high (18%). Some of the measured barriers count from H₂ dissolved in the oxide, which could move that first error by 0.1 eV (6%) either way. Those are all in Si, SiGe, SiC or SiO₂, and no other material's, passivant's or step's energy was checked. r²SCAN's anharmonic X–H stretches were on average 2.6% from 12 measured ones, some of them on free surfaces. That failed our check, as it did no better between like cases than predicting no change. Against 10 measured levels of dangling bonds at Si and SiC under SiO₂, HSE06 was 0.58 eV off on average (28% of the gap). That failed our check, as it did no better between like cases than predicting no change. On Si its +1/0 levels were on average 0.31 eV too low (28%), and its 0/−1 levels 0.13 eV too high (12%). On SiC those of a C adatom over a second-layer C, which may not be the measured centre, were 2.01 eV too high (62%). Against 46 measured levels of main-group defects in bulk crystals, placed in the middle of such stacks' channels, HSE06 gave a value for 43, and was 0.13 eV off on average (7% of the gap). That missed our marks, but beat predicting no change between like cases. Against 24 measured levels of transition metals placed likewise, HSE06 was 0.18 eV off on average (13% of the gap). That passed our check. Against 9 measured levels in insulators, which are less surely assigned, HSE06 gave a value for 7, and was 0.54 eV off on average (8% of the insulator's calculated gap), mostly too low. That missed our marks, but beat predicting no change between like cases. Against 36 measured valence offsets at insulators, HSE06 was 0.73 eV off on average (36% of their size), mostly too low. That missed our marks, but beat predicting no change between like cases. HSE06's isotropic hyperfine couplings were a median of 22% from 9 measured ones. That missed our marks, but beat predicting no change between like cases. For HfO₂ on Si(001), the HSE06 barrier for holes from Si into amorphous HfO₂, as a mean over its interfaces, is 0.20 eV (8%) under the median of 6 laboratories' measurements, which span 0.6 eV. For HfO₂ on Si(001), the HSE06 barrier for electrons from the valence edge of Si into amorphous HfO₂, as a mean over its interfaces, is 0.07 eV (2%) under one laboratory's measurement. "], "members": [{"member": "2 H", "note": "At mid-gap HSE06 has the charge 0 when bare, and +2 with the passivant.", "HSE06": -0.6}, {"member": "F", "note": "At mid-gap HSE06 has the charge 0 when bare, and +1 with the passivant. With the passivant: In HSE06 these atoms have left their sites in the clean stack, by up to 1.9 Å: in charge 0 and −1, F238. The energies and levels of such a charge include that rearrangement.", "HSE06": -4.69, "HISS": -5.08, "r²SCAN": -4.74}, {"member": "H", "note": "At mid-gap HSE06 has the charge 0 when bare, and +1 with the passivant. With the passivant: In HSE06 these atoms have left their sites in the clean stack, by up to 1.6 Å: in charge −1, H238. The energies and levels of such a charge include that rearrangement.", "HSE06": -0.25, "HISS": -0.39, "r²SCAN": -0.2}]}, {"quantity": "the level +1/0 with the passivant, in eV over the valence edge of Si", "methods_and_checks": ["Plane-wave PAW DFT, with waves that fade out about a cutoff of 510 eV and end at 561, the one k-point (¼, ¼, ¼) and 0.01 eV of Gaussian smearing. The meta-GGA r²SCAN and the screened hybrid HSE06 each relaxed all the atoms, at a fixed lattice. The learned potential PET-MAD proposed the forms. Each defect is in its lowest held charge, and a group such as OH is whole unless a note says otherwise. A layer's band edges are calculated apart, in the same functional on a k-mesh, and lined up by the potential at its inner atoms. They are the bulk material's, and lack a thin layer's confinement, though a monolayer's are those of the lone sheet. A crystal's have r²SCAN's shift from spin–orbit coupling, which nothing else has, and a glass's lie in the tails of its bands. Against 10 measured activation energies of H₂'s reaction with dangling bonds and of the H's loss, with zero-point terms, HSE06 was 0.35 eV off on average (16% of their size). That missed our marks, but beat predicting no change between like cases. The others' mean misses were: HISS 0.36 eV (17%), r²SCAN 0.39 eV (18%). At the Si and Ge of a channel, its barriers counted from H₂ in the gas were on average 0.33 eV too low (21%), and its energies to free an H atom 0.48 eV too high (18%). Some of the measured barriers count from H₂ dissolved in the oxide, which could move that first error by 0.1 eV (6%) either way. Those are all in Si, SiGe, SiC or SiO₂, and no other material's, passivant's or step's energy was checked. r²SCAN's anharmonic X–H stretches were on average 2.6% from 12 measured ones, some of them on free surfaces. That failed our check, as it did no better between like cases than predicting no change. Against 10 measured levels of dangling bonds at Si and SiC under SiO₂, HSE06 was 0.58 eV off on average (28% of the gap). That failed our check, as it did no better between like cases than predicting no change. On Si its +1/0 levels were on average 0.31 eV too low (28%), and its 0/−1 levels 0.13 eV too high (12%). On SiC those of a C adatom over a second-layer C, which may not be the measured centre, were 2.01 eV too high (62%). Against 46 measured levels of main-group defects in bulk crystals, placed in the middle of such stacks' channels, HSE06 gave a value for 43, and was 0.13 eV off on average (7% of the gap). That missed our marks, but beat predicting no change between like cases. Against 24 measured levels of transition metals placed likewise, HSE06 was 0.18 eV off on average (13% of the gap). That passed our check. Against 9 measured levels in insulators, which are less surely assigned, HSE06 gave a value for 7, and was 0.54 eV off on average (8% of the insulator's calculated gap), mostly too low. That missed our marks, but beat predicting no change between like cases. Against 36 measured valence offsets at insulators, HSE06 was 0.73 eV off on average (36% of their size), mostly too low. That missed our marks, but beat predicting no change between like cases. HSE06's isotropic hyperfine couplings were a median of 22% from 9 measured ones. That missed our marks, but beat predicting no change between like cases. For HfO₂ on Si(001), the HSE06 barrier for holes from Si into amorphous HfO₂, as a mean over its interfaces, is 0.20 eV (8%) under the median of 6 laboratories' measurements, which span 0.6 eV. For HfO₂ on Si(001), the HSE06 barrier for electrons from the valence edge of Si into amorphous HfO₂, as a mean over its interfaces, is 0.07 eV (2%) under one laboratory's measurement. "], "members": [{"member": "2 H", "note": "In HSE06 these two charges are never the lowest together.", "HSE06": 0.08, "HISS": 0.19, "TASK": -0.46, "r²SCAN": -0.15}, {"member": "F", "note": "In HSE06 these two charges are never the lowest together. With the passivant: In HSE06 these atoms have left their sites in the clean stack, by up to 1.9 Å: in charge 0 and −1, F238. The energies and levels of such a charge include that rearrangement.", "HSE06": 1.83, "HISS": 2.07, "TASK": 1.69, "r²SCAN": 1.46}, {"member": "H", "note": "In HSE06 these two charges are never the lowest together. With the passivant: In HSE06 these atoms have left their sites in the clean stack, by up to 1.6 Å: in charge −1, H238. The energies and levels of such a charge include that rearrangement.", "HSE06": 1.53, "HISS": 1.81, "TASK": 1.4, "r²SCAN": 1.18}], "agreement": {"margin": 0.05, "HISS against HSE06": {"on_each_member's_sign": {"agree": 3, "disagree": 0}, "on_each_pair's_order": {"agree": 3, "disagree": 0}, "mean_difference": 0.21, "mean_absolute_difference_as_percent_of_the_mean_size": 18.3, "mean_absolute_difference_in_changes_between_members_as_percent_of_their_mean_size": 9.7}, "TASK against HSE06": {"on_each_member's_sign": {"agree": 2, "disagree": 1}, "on_each_pair's_order": {"agree": 3, "disagree": 0}, "mean_difference": -0.27, "mean_absolute_difference_as_percent_of_the_mean_size": 23.5, "mean_absolute_difference_in_changes_between_members_as_percent_of_their_mean_size": 23.4}, "r²SCAN against HSE06": {"on_each_member's_sign": {"agree": 2, "disagree": 1}, "on_each_pair's_order": {"agree": 3, "disagree": 0}, "mean_difference": -0.317, "mean_absolute_difference_as_percent_of_the_mean_size": 27.6, "mean_absolute_difference_in_changes_between_members_as_percent_of_their_mean_size": 8.0}}}, {"quantity": "the level +1/−1 with the passivant, in eV over the valence edge of Si", "methods_and_checks": ["Plane-wave PAW DFT, with waves that fade out about a cutoff of 510 eV and end at 561, the one k-point (¼, ¼, ¼) and 0.01 eV of Gaussian smearing. The meta-GGA r²SCAN and the screened hybrid HSE06 each relaxed all the atoms, at a fixed lattice. The learned potential PET-MAD proposed the forms. Each defect is in its lowest held charge, and a group such as OH is whole unless a note says otherwise. A layer's band edges are calculated apart, in the same functional on a k-mesh, and lined up by the potential at its inner atoms. They are the bulk material's, and lack a thin layer's confinement, though a monolayer's are those of the lone sheet. A crystal's have r²SCAN's shift from spin–orbit coupling, which nothing else has, and a glass's lie in the tails of its bands. Against 10 measured activation energies of H₂'s reaction with dangling bonds and of the H's loss, with zero-point terms, HSE06 was 0.35 eV off on average (16% of their size). That missed our marks, but beat predicting no change between like cases. The others' mean misses were: HISS 0.36 eV (17%), r²SCAN 0.39 eV (18%). At the Si and Ge of a channel, its barriers counted from H₂ in the gas were on average 0.33 eV too low (21%), and its energies to free an H atom 0.48 eV too high (18%). Some of the measured barriers count from H₂ dissolved in the oxide, which could move that first error by 0.1 eV (6%) either way. Those are all in Si, SiGe, SiC or SiO₂, and no other material's, passivant's or step's energy was checked. r²SCAN's anharmonic X–H stretches were on average 2.6% from 12 measured ones, some of them on free surfaces. That failed our check, as it did no better between like cases than predicting no change. Against 10 measured levels of dangling bonds at Si and SiC under SiO₂, HSE06 was 0.58 eV off on average (28% of the gap). That failed our check, as it did no better between like cases than predicting no change. On Si its +1/0 levels were on average 0.31 eV too low (28%), and its 0/−1 levels 0.13 eV too high (12%). On SiC those of a C adatom over a second-layer C, which may not be the measured centre, were 2.01 eV too high (62%). Against 46 measured levels of main-group defects in bulk crystals, placed in the middle of such stacks' channels, HSE06 gave a value for 43, and was 0.13 eV off on average (7% of the gap). That missed our marks, but beat predicting no change between like cases. Against 24 measured levels of transition metals placed likewise, HSE06 was 0.18 eV off on average (13% of the gap). That passed our check. Against 9 measured levels in insulators, which are less surely assigned, HSE06 gave a value for 7, and was 0.54 eV off on average (8% of the insulator's calculated gap), mostly too low. That missed our marks, but beat predicting no change between like cases. Against 36 measured valence offsets at insulators, HSE06 was 0.73 eV off on average (36% of their size), mostly too low. That missed our marks, but beat predicting no change between like cases. HSE06's isotropic hyperfine couplings were a median of 22% from 9 measured ones. That missed our marks, but beat predicting no change between like cases. For HfO₂ on Si(001), the HSE06 barrier for holes from Si into amorphous HfO₂, as a mean over its interfaces, is 0.20 eV (8%) under the median of 6 laboratories' measurements, which span 0.6 eV. For HfO₂ on Si(001), the HSE06 barrier for electrons from the valence edge of Si into amorphous HfO₂, as a mean over its interfaces, is 0.07 eV (2%) under one laboratory's measurement. "], "members": [{"member": "F", "note": "With the passivant: In HSE06 these atoms have left their sites in the clean stack, by up to 1.9 Å: in charge 0 and −1, F238. The energies and levels of such a charge include that rearrangement.", "HSE06": 1.05, "HISS": 1.3, "TASK": 0.98, "r²SCAN": 0.72}, {"member": "H", "note": "With the passivant: In HSE06 these atoms have left their sites in the clean stack, by up to 1.6 Å: in charge −1, H238. The energies and levels of such a charge include that rearrangement.", "HSE06": 1.06, "HISS": 1.35, "TASK": 0.93, "r²SCAN": 0.79}], "agreement": {"margin": 0.05, "HISS against HSE06": {"on_each_member's_sign": {"agree": 2, "disagree": 0}, "on_each_pair's_order": {"agree": 0, "disagree": 0, "too_close_to_tell": 1}, "mean_difference": 0.27, "mean_absolute_difference_as_percent_of_the_mean_size": 25.6, "mean_absolute_difference_in_changes_between_members_as_percent_of_their_mean_size": null}, "TASK against HSE06": {"on_each_member's_sign": {"agree": 2, "disagree": 0}, "on_each_pair's_order": {"agree": 0, "disagree": 0, "too_close_to_tell": 1}, "mean_difference": -0.1, "mean_absolute_difference_as_percent_of_the_mean_size": 9.5, "mean_absolute_difference_in_changes_between_members_as_percent_of_their_mean_size": null}, "r²SCAN against HSE06": {"on_each_member's_sign": {"agree": 2, "disagree": 0}, "on_each_pair's_order": {"agree": 0, "disagree": 0, "too_close_to_tell": 1}, "mean_difference": -0.3, "mean_absolute_difference_as_percent_of_the_mean_size": 28.4, "mean_absolute_difference_in_changes_between_members_as_percent_of_their_mean_size": null}}}, {"quantity": "the level 0/−1 with the passivant, in eV over the valence edge of Si", "methods_and_checks": ["Plane-wave PAW DFT, with waves that fade out about a cutoff of 510 eV and end at 561, the one k-point (¼, ¼, ¼) and 0.01 eV of Gaussian smearing. The meta-GGA r²SCAN and the screened hybrid HSE06 each relaxed all the atoms, at a fixed lattice. The learned potential PET-MAD proposed the forms. Each defect is in its lowest held charge, and a group such as OH is whole unless a note says otherwise. A layer's band edges are calculated apart, in the same functional on a k-mesh, and lined up by the potential at its inner atoms. They are the bulk material's, and lack a thin layer's confinement, though a monolayer's are those of the lone sheet. A crystal's have r²SCAN's shift from spin–orbit coupling, which nothing else has, and a glass's lie in the tails of its bands. Against 10 measured activation energies of H₂'s reaction with dangling bonds and of the H's loss, with zero-point terms, HSE06 was 0.35 eV off on average (16% of their size). That missed our marks, but beat predicting no change between like cases. The others' mean misses were: HISS 0.36 eV (17%), r²SCAN 0.39 eV (18%). At the Si and Ge of a channel, its barriers counted from H₂ in the gas were on average 0.33 eV too low (21%), and its energies to free an H atom 0.48 eV too high (18%). Some of the measured barriers count from H₂ dissolved in the oxide, which could move that first error by 0.1 eV (6%) either way. Those are all in Si, SiGe, SiC or SiO₂, and no other material's, passivant's or step's energy was checked. r²SCAN's anharmonic X–H stretches were on average 2.6% from 12 measured ones, some of them on free surfaces. That failed our check, as it did no better between like cases than predicting no change. Against 10 measured levels of dangling bonds at Si and SiC under SiO₂, HSE06 was 0.58 eV off on average (28% of the gap). That failed our check, as it did no better between like cases than predicting no change. On Si its +1/0 levels were on average 0.31 eV too low (28%), and its 0/−1 levels 0.13 eV too high (12%). On SiC those of a C adatom over a second-layer C, which may not be the measured centre, were 2.01 eV too high (62%). Against 46 measured levels of main-group defects in bulk crystals, placed in the middle of such stacks' channels, HSE06 gave a value for 43, and was 0.13 eV off on average (7% of the gap). That missed our marks, but beat predicting no change between like cases. Against 24 measured levels of transition metals placed likewise, HSE06 was 0.18 eV off on average (13% of the gap). That passed our check. Against 9 measured levels in insulators, which are less surely assigned, HSE06 gave a value for 7, and was 0.54 eV off on average (8% of the insulator's calculated gap), mostly too low. That missed our marks, but beat predicting no change between like cases. Against 36 measured valence offsets at insulators, HSE06 was 0.73 eV off on average (36% of their size), mostly too low. That missed our marks, but beat predicting no change between like cases. HSE06's isotropic hyperfine couplings were a median of 22% from 9 measured ones. That missed our marks, but beat predicting no change between like cases. For HfO₂ on Si(001), the HSE06 barrier for holes from Si into amorphous HfO₂, as a mean over its interfaces, is 0.20 eV (8%) under the median of 6 laboratories' measurements, which span 0.6 eV. For HfO₂ on Si(001), the HSE06 barrier for electrons from the valence edge of Si into amorphous HfO₂, as a mean over its interfaces, is 0.07 eV (2%) under one laboratory's measurement. "], "members": [{"member": "F", "note": "In HSE06 these two charges are never the lowest together. With the passivant: In HSE06 these atoms have left their sites in the clean stack, by up to 1.9 Å: in charge 0 and −1, F238. The energies and levels of such a charge include that rearrangement.", "HSE06": 0.27, "HISS": 0.53, "TASK": 0.27, "r²SCAN": -0.01}, {"member": "H", "note": "In HSE06 these two charges are never the lowest together. With the passivant: In HSE06 these atoms have left their sites in the clean stack, by up to 1.6 Å: in charge −1, H238. The energies and levels of such a charge include that rearrangement.", "HSE06": 0.59, "HISS": 0.88, "TASK": 0.46, "r²SCAN": 0.39}], "agreement": {"margin": 0.05, "HISS against HSE06": {"on_each_member's_sign": {"agree": 2, "disagree": 0}, "on_each_pair's_order": {"agree": 1, "disagree": 0}, "mean_difference": 0.275, "mean_absolute_difference_as_percent_of_the_mean_size": 64.0, "mean_absolute_difference_in_changes_between_members_as_percent_of_their_mean_size": 9.4}, "TASK against HSE06": {"on_each_member's_sign": {"agree": 2, "disagree": 0}, "on_each_pair's_order": {"agree": 1, "disagree": 0}, "mean_difference": -0.065, "mean_absolute_difference_as_percent_of_the_mean_size": 15.1, "mean_absolute_difference_in_changes_between_members_as_percent_of_their_mean_size": 40.6}, "r²SCAN against HSE06": {"on_each_member's_sign": {"agree": 1, "disagree": 0, "too_close_to_tell": 1}, "on_each_pair's_order": {"agree": 1, "disagree": 0}, "mean_difference": -0.24, "mean_absolute_difference_as_percent_of_the_mean_size": 55.8, "mean_absolute_difference_in_changes_between_members_as_percent_of_their_mean_size": 25.0}}}]}